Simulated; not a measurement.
{"film": "amorphous In–Zn oxide (In:Zn = 5:1)", "defect": "an oxygen vacancy", "series": "Oxygen vacancies in amorphous In–Zn oxide (In:Zn = 5:1), from site to site", "method": "Plane-wave PAW DFT in our DFT code, at the one k-point (¼, ¼, ¼) and at the film's own fixed lattice. r²SCAN found the structures, with the middle of a smooth cutoff at 330 eV in the searches and then at 540 eV. HSE06, DD-PBE0 and HISS are single points at those structures, at 510 eV. DD-PBE0 has 1/ε∞ = 0.244 of exact exchange, by the film's calculated ε∞, and HISS is a double range-separated hybrid. An even number of electrons was relaxed without spin, and then tested for a lower magnetic state in r²SCAN, but in the hybrids only at saddles with a narrow gap. \"HSE06, relaxed\" is no single point, but has each structure converged again in HSE06. At each charge DFT relaxed starting structures about the site, and for a full shell that stayed there a learned potential proposed more. The lowest form at the site was taken, which needn't be the lowest in the cell. Where hops were searched, it then settled, step by step, into any lower minimum that it reaches with its electrons kept, either over less than 0.2 eV or, if that minimum is no hop away, by a way no higher than its lowest hop. Values are for the settled form unless they say otherwise. A vacancy lies at that O site of the perfect film which is left over when all O are matched to those by the least movement, so it can move while trapped electrons stay on some of the same metals. An ionised one often settles at another site, and its main level then includes that move. Annealing, which wasn't done, would let an ionised one find lower sites and the glass close up further about it, and so raise its levels. A formation energy has the Fermi level at the conduction edge, counts O from ½O₂ and H from ½H₂ at rest, and has Kumagai and Oba's correction for a charge's images. A level (q/q′) is the Fermi level at which those charges tie. Levels are counted from the same method's conduction edge in the perfect cell, with its atoms at rest, so a negative one is in the gap and a positive one in the band. That edge is at Γ, from a 2×2×2 mesh. Electrons that spread over more than a quarter of the atoms are the band's, and give no value. Atoms' shares and charges, lengths and harmonic wavenumbers are r²SCAN's. A free energy adds the ideal gas and three modes for each atom that comes or goes, and no other change in the film's vibrations or edges. To see whether the glass itself had relaxed, each full shell's form was undone, with any missing O put back in the best of up to 25 holes. A form one hop away wasn't, and may include such a gain. It's the end of one of the lowest few hops, and others may end lower. In, Ga and Zn count as bonded to O within 2.65, 2.35 and 2.5 Å, and to H within 2.45, 2.2 and 2.25. A bond to O is broken or made if it passes that by 0.15 Å on both sides. Coordinates are in Å from the O, the vacant site, the H or the middle of two H.", "film's_making": "The film is modelled by 7 cubic, periodic and stoichiometric cells of 174 atoms, with no surface and no hydrogen of their own. A learned potential cooled each from a melt, at 30 K/ps from 1,900 to 700 K, at no pressure. Most compositions were cooled more slowly, but those like this one then tend to crystallise. 1 more of this film's cells was dropped for beginning to crystallise. r²SCAN relaxed the cells to zero pressure, though a cube keeps a shear stress of about 1 GPa, and aged them: it put a vacancy (neutral, and +2) or a proton at each O, or a hydride beside each metal atom, relaxed, undid that and relaxed again, and kept any form that was over 0.04 eV lower with no O–O or metal–metal bond. A wider search can still find lower ones. A sputtered or ALD film isn't made so, and its structure may differ.", "known_errors": "At 34 sites r²SCAN's search was repeated with twice the effort and another seed. Of their 60 forms, 49 kept their energy within 0.05 eV. Seven came out lower, by up to 0.4 eV (about 30% of r²SCAN's gap), and four higher, by up to 0.75. Forms in five compositions were relaxed again in cells eight times as large, in r²SCAN at the lower cutoff and with no new search. Some bare vacancies then gave their electrons to the band, and fell by 0.4 to 1.5 eV (30% of r²SCAN's gap or more), so the small cell can hold forms that a film wouldn't. They were all three neutral ones whose filled level lay within 0.3 eV of the conduction edge, three of 13 from there to 0.7, and seven of nine at +1 within 0.6, but none of 13 deeper forms. With electrons kept at the defect, 39 levels moved by 0.05 eV (root mean square; 4% of that gap), and 81 formation energies by 0.06, but 20 others, in which more than five atoms move over 0.5 Å, by 0.18 (15%). At the same structures, 16 r²SCAN levels differed in VASP by 0.04 eV, and 40 formation energies by 0.07 (root mean squares; 3 and 5% of the gap). From each method's conduction edge, 29 levels lay on average 0.57 eV higher in r²SCAN than in the RPA with G₀W₀'s edge, and 0.40 higher in HSE06 (19 and 14% of G₀W₀'s gap). DD-PBE0's and HISS's differed from the RPA's by 2 and 5% of it (root mean squares), though their gaps are 17% wider. Where the ionised vacancy barely stays at its site, how far it settles depends on the search. ", "lab_check": "We found no measured thermodynamic level or formation energy of this defect in an amorphous film, so those and their trends with composition are unchecked. In crystalline ZnO, each method makes the vacancy deep, with no stable +1 charge, as is observed. Its filled level's depth there was 32% (1.0 eV) less than its absorption peak's energy in HSE06, which misses our bar of 0.8 eV, and 9 to 11% less in DD-PBE0 and HISS. With no bar set, 53 neutral vacancies' filled levels in amorphous InGaZnO₄ were compared with the mean optical depths of states in two sorts of transistor, which were put down to vacancies only by comparison with DFT. On average HSE06's were 17 and 31% too shallow, DD-PBE0's 36 and 13% too deep, and HISS's within 15%. HSE06's gap of amorphous InGaZnO₄ is 21% under measured ones, and DD-PBE0's and HISS's are 8 to 9% over.", "cell": {"atoms": "In60 Zn12 O102", "side_Å": 13.25, "film's_density_g/cm³": 6.63}, "site": "cell 4, site 96 (In4), an O that was chosen at random, apart from its cell's others", "that_O_in_the_perfect_film": {"its_metals_(and_how_many_O_each_has)": "In at 2.05 Å (4 O), In at 2.19 Å (6 O), In at 2.22 Å (6 O), In at 2.32 Å (6 O)", "Bader_charge_e": -1.27, "electron's_potential_energy_over_the_mean_at_O_eV": -0.32, "atoms_within_3.5_Å_xyz": "O 0.00 0.00 0.00; In -0.01 -1.44 1.46; In -0.43 -0.57 -2.07; In -0.55 1.96 0.88; In 2.17 0.49 -0.67; O 0.78 2.42 -0.67; O 0.26 -2.53 -1.35; O 2.66 -0.68 1.11; O 1.10 1.67 2.22; O -2.14 -1.73 1.25; O 1.38 0.42 -2.67; O -2.62 1.78 0.26; O -1.68 1.35 -2.47; O -2.45 -1.22 -1.95"}, "cell's_gap_eV": {"r²SCAN": 0.75, "HSE06": 1.75, "DD-PBE0": 2.38, "HISS": 2.64, "HSE06, relaxed": 1.83}, "calculated_static_permittivity_in_the_correction": 15.4, "charges": [{"charge": "+2", "starting_structures": "22, of which 22 went to another place or bonding", "has_settled_at_another_O_site": {"its_metals_(and_how_many_O_each_has)": "In at 2.17 Å (4 O), In at 2.23 Å (6 O), In at 2.28 Å (5 O), In at 2.29 Å (6 O)", "Bader_charge_e": -1.28, "electron's_potential_energy_over_the_mean_at_O_eV": -0.21}, "from_the_chosen_site_Å": 3.03, "film's_change": {"furthest_move": "O by 2.11 Å", "move_over_0.5_Å": "3 O, 2 Zn and 5 In", "bonds_broken": "7 In–O and 1 Zn–O", "bonds_made": "6 In–O and 2 Zn–O"}, "atoms_within_3.5_Å_xyz": "O 1.21 1.58 -0.65; O -0.74 0.44 2.07; In -0.79 2.12 0.58; O -2.01 1.31 -0.97; In -1.60 -1.44 1.61; In -1.79 -0.52 -1.95; In 2.72 0.68 0.44; O -2.44 -1.71 -0.33; O -0.50 -2.22 -2.34; O -0.49 0.57 -3.21; O -0.61 -3.20 0.88; In 1.48 1.24 -2.83; O 3.11 -1.31 0.78", "formation_energy_eV": {"r²SCAN": 1.58, "HSE06": 1.35, "DD-PBE0": 1.92, "HISS": 2.21, "HSE06, relaxed": 1.44}, "of_which_the_images'_correction_in_r²SCAN_eV": 0.35, "formation_energy_at_the_chosen_site,_before_it_settles_eV": {"r²SCAN": 2.72, "HSE06": 2.81, "DD-PBE0": 3.38, "HISS": 3.95}}, {"charge": "+1", "starting_structures": "4, of which 4 gave electrons to the conduction band", "no_form": "r²SCAN found none here, and the hybrids weren't tried."}, {"charge": "0", "starting_structures": "35, of which 10 gave electrons to the conduction band", "trapped_electrons": {"of_the_highest_filled_level": "In with 3 O has 25% (and gains 0.74 e), In with 5 O has 5% (and gains 0.17 e)", "closest_of_those_metals": "In–In at 3.26 Å, against 3.49 in the perfect film"}, "film's_change": {"furthest_move": "In by 0.74 Å", "move_over_0.5_Å": "1 In", "bonds_broken": "1 In–O and 1 Zn–O", "bonds_made": "1 In–O and 1 Zn–O"}, "atoms_within_3.5_Å_xyz": "In 0.03 -1.18 1.44; In -0.54 2.01 1.04; O 0.73 2.23 -0.61; In 2.31 0.55 -0.77; In -0.07 -1.08 -2.42; O 2.78 -0.53 0.99; O 1.36 0.46 -2.65; O 0.42 -2.76 -1.21; O -2.16 -1.72 1.30; O 1.13 1.70 2.29; O -2.52 1.77 0.31; O -2.13 -1.27 -1.89; Zn -2.81 0.56 -1.25; O -1.79 1.42 -2.61", "trapped_electrons'_Kohn–Sham_level_eV": {"r²SCAN": -0.08, "HSE06": -0.43, "DD-PBE0": -1.01, "HISS": -0.76, "HSE06, relaxed": -0.57}, "formation_energy_eV": {"r²SCAN": 3.49, "HSE06": 3.21, "DD-PBE0": 3.24, "HISS": 3.74, "HSE06, relaxed": 3.21}}], "level_(+2/0)_from_the_conduction_edge_eV": {"r²SCAN": 0.96, "HSE06": 0.93, "DD-PBE0": 0.66, "HISS": 0.76, "HSE06, relaxed": 0.88}, "stable_charge_at_the_conduction_edge,_before_any_hop": {"r²SCAN": "+2", "HSE06": "+2", "DD-PBE0": "+2", "HISS": "+2", "HSE06, relaxed": "+2"}, "those_methods_agree_on_it": true, "levels_with_every_charge_at_the_chosen_site_eV": {"(+2/0)": {"r²SCAN": 0.38, "HSE06": 0.2, "DD-PBE0": -0.07, "HISS": -0.1}}, "notes": ["At charge 0, in r²SCAN, the highest filled level lies over the conduction edge or within 0.3 eV of it, so in a larger cell the band may take its electrons.", "At charge 0, r²SCAN's search found a way under 0.2 eV high on which it gives electrons to the conduction band."], "note_on_the_runs": "A run of rough relaxations has up to four, with the time of all and the steps of the longest.", "run_times": ["rough r²SCAN relaxations of a search, in our DFT code, 23 runs (173 to 174 atoms): 89 to 668 s each on 8 vCPUs (AMD EPYC, Intel Xeon).", "relaxations with a learned potential, and not DFT (173 atoms): 6 s on one shared H100.", "rough r²SCAN relaxations of a search, in our DFT code, 19 runs (173 to 174 atoms): 142 to 2,647 s each on 4 vCPUs (AMD EPYC, Intel Xeon).", "r²SCAN relaxation and single point, in our DFT code, 4 runs (173 to 174 atoms): 150 to 441 s each on 8 vCPUs (AMD EPYC, Intel Xeon).", "single points in HSE06, DD-PBE0, HISS, with the search for lower states, in our DFT code, 3 runs (173 atoms): 39 to 51 s each on one H100.", "HSE06 relaxation and single point, in our DFT code, 3 runs (173 atoms): 24 to 31 s each on one H100.", "the molecule O₂ in each method, in our DFT code (2 atoms): 76 s on one H200.", "r²SCAN force constants by finite differences, in our DFT code (174 atoms): 188 s on 8 vCPUs (AMD EPYC).", "rough r²SCAN relaxations of a search, in our DFT code (174 atoms): 12 s on one H200.", "r²SCAN relaxation and single point, in our DFT code (174 atoms): 16 s on one H200.", "single points in HSE06, DD-PBE0, HISS, with the search for lower states, in our DFT code (174 atoms): 54 s on one H200.", "HSE06 relaxation and single point, in our DFT code (174 atoms): 27 s on one H200.", "single points in r²SCAN, HSE06, DD-PBE0, HISS, with the search for lower states, in our DFT code (174 atoms): 130 s on one H200.", "single points in HSE06, with the search for lower states, in our DFT code (174 atoms): 44 s on one H200."]}